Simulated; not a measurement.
{"formula": "Zr13Bi3", "space_group": "Amm2", "property": "Bader charges", "method": {"name": "r²SCAN, with Bader's analysis of an all-electron density by linearised augmented plane waves (LAPW), on the structure that was relaxed by PAW", "program": "The DFT code, after a first analysis in the DFT code", "known_error": "LAPW is used since a first analysis by PAW showed a very flat density between the atoms. There a small change of the density can create, remove or multiply the electrons outside the atoms, and the DFT code warns that even a small error or strain can change an atom's charge by over 1 e. We give no figure for LAPW's own error, and these values are for one functional, one volume and one k-mesh, and for its default basis. A larger basis can still change or remove a faint maximum."}, "notes": ["Sites are numbered by element in the order of the structure's list, and are given only where an element's atoms differ by 0.05 e or more.", "A Bader charge is not an oxidation state: in a salt it's usually smaller, and in an alloy it also counts how the atoms share the space.", "Our own script averages the atoms' charges, and gives any maximum of the density on a bond between two like atoms of a non-metal or metalloid to those atoms.", "Electrons between the atoms, as in an electride, count as an atom's unless the density has a maximum there.", "The values leave out spin–orbit coupling."], "structure": {"cell": {"a": 8.488, "b": 9.178, "c": 9.702}, "sites": [["Zr", "2a", 0, 0, 0], ["Zr", "2a", 0, 0, 0.4714], ["Zr", "2b", 0.5, 0, 0.4847], ["Zr", "4c", 0.2553, 0, 0.246], ["Zr", "4d", 0, 0.2422, 0.2324], ["Zr", "4e", 0.5, 0.2352, 0.7358], ["Zr", "8f", 0.2531, 0.2427, 0.9816], ["Bi", "2b", 0.5, 0, 0.0153], ["Bi", "4c", 0.2368, 0, 0.719]], "relaxed_in": "r²SCAN", "starting_structure": "a calculated one from the Alexandria database"}, "values": {"mean_charges_e": {"Zr": 0.34, "Bi": -1.39}, "charges_of_unlike_sites_e": {"Zr1": -0.02, "Zr2": 0.24, "Zr3": 0.29, "Zr4": 0.24, "Zr5": 0.35, "Zr6": 0.44, "Zr7": 0.45}, "mean_basin_volumes_Å3": {"Zr": 21.6, "Bi": 32.0}, "electrons_outside_the_atoms_per_formula_unit": 0.2}, "ground_state": {"method": "r²SCAN", "program": "dft", "energy_above_hull_meV_per_atom": 75, "magnetic_order": "none"}, "notes_on_the_results": {"notes": ["The density has maxima away from the nuclei, whose 0.20 electrons per formula unit belong to no atom.", "Those maxima are faint: on the way to a nearby nucleus the density falls by at most 0.036%. The charges of a formula unit's atoms add up to the electrons outside the atoms, and so depend on them too.", "A run by PAW on the same build, with a cutoff of 700 eV, has 0.20 electrons per formula unit outside the atoms, and the same charges within 0.01 e."]}, "run_times": {"this_property": ["r²SCAN single point with Bader charges (16 atoms, 256 k-points): 48 s on 16 vCPUs (Intel Xeon).", "r²SCAN all-electron LAPW single point with Bader charges (16 atoms, 256 k-points): 13 min on 4 vCPUs (Intel Xeon).", "r²SCAN single point with Bader charges (16 atoms, 256 k-points, 700 eV cutoff): 86 s on 4 vCPUs (Intel Xeon).", "Together these used 72 vCPU-minutes."]}}